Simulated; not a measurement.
{"formula": "Ag2CdSiSe3S", "space_group": "Cm", "property": "point defect", "of": {"defect": "F on Se's site", "site": ["Se", "2a", 0.6703, 0, 0.2408]}, "method": {"name": "r²SCAN+rVV10 supercell at one k-point, searched from several starting structures in PBEsol, corrected for its size, and set against HSE06's band edges", "program": "VASP 6.6.1, with our DFT code for the band edges and the permittivity, and pydefect 0.10.1 for the correction", "known_error": "Twenty donors' levels were 0.15 eV from measured ones on average, but the seven deeper than 0.1 eV were 0.4 off and the worst 1.4; formation energies were 0.5 eV off for Schottky and Frenkel pairs, nearly all in halides, and a like calculation of neutral oxygen vacancies was 0.8 eV off."}, "notes": ["Charges from +1 to −1 were calculated, in a supercell of 48 atoms whose images lie 10.8 Å apart. There, at one mean-value k-point, away from Γ, VASP relaxed 13 defect structures with PBEsol, and then, with r²SCAN+rVV10, the best at each charge that the defect held. A relaxation stops, often at its first step in the second functional, once it is predicted to gain under 4 meV more in the first or 8 meV in the second, and that gain is counted. One that runs out of steps may have up to 50 meV left. The size correction (after Kumagai and Oba) uses a static permittivity of 8.9 to 10.6 by axis. Of two sites it is on the one that is lowest at a charge of +1, by 0.05 eV in PBEsol. Its other charges were started only there, and on another site its levels may differ.", "F₂ is taken as no richer than at 1000 K and 1 bar, and all else is at 0 K.", "The remaining notes are on the crystal's structure and ground state.", "r²SCAN+rVV10 puts Cu's and Ag's filled d levels too high, so such a compound's gap is typically 0.6 to 1.1 eV too narrow, and can close."], "caution": "Some of these results are doubtful; see the notes after them.", "structure": {"cell": {"a": 8.05, "b": 8.149, "c": 7.134, "beta": 123.69}, "sites": [["Ag", "4b", 0, 0.2303, 0], ["Cd", "2a", 0.5122, 0, 0.4839], ["Si", "2a", 1.0114, 0, 0.4836], ["Se", "2a", 0.6703, 0, 0.2408], ["Se", "4b", 0.1157, 0.2221, 0.7178], ["S", "2a", 0.1257, 0, 0.2758]], "relaxed_in": "r²SCAN+rVV10", "starting_structure": "a calculated one from the Open Quantum Materials Database"}, "values": {"host_band_gap_eV": 1.52, "stable_charges": [1, -1], "further_charges_may_be_stable": true, "transition_levels": [{"charges": "+1/-1", "above_valence_band_eV": 1.46, "below_conduction_band_eV": 0.05}], "formation_energy_with_fermi_level_at_valence_band_top_eV": {"+1": 0.55, "-1": 3.47}, "formation_energy_with_fermi_level_in_mid_gap_eV": 1.3, "growth_for_these_energies": {"favours_the_defect": "most", "chemical_potentials_from_elements_at_0_K_eV": {"F": -4.05, "Se": -0.44}, "in_equilibrium_with": ["the phases into which the crystal would decompose, in its place", "elemental Ag", "solid Ag₈SiSe₆ from Alexandria", "solid Cd₄SiSe₆ from the Materials Project", "solid CdSe from the Materials Project", "solid SiF₄ from the Materials Project"]}}, "ground_state": {"method": "r²SCAN+rVV10", "program": "our DFT code", "energy_above_hull_meV_per_atom": 43, "magnetic_order": "none"}, "notes_on_the_results": {"notes": ["Aligned by the mean electrostatic potential, HSE06's valence-band top lies 0.39 eV below r²SCAN+rVV10's, and its conduction-band bottom 0.25 eV above r²SCAN+rVV10's, whose gap is 0.88 eV with the supercell's settings. Unless it is said below, a deep level stays put while those edges move, so its depth changes by that edge's shift.", "The level (+1/−1) takes more than one electron at once, but there the charge 0 lies 0.03 eV higher by a hydrogen-like estimate, so near that a negative U isn't shown.", "At a charge of +1, it has 1 Si at 1.61 Å, where Se had 1 Si at 2.29 Å, 2 Ag at 2.65 Å and 1 Cd at 2.66 Å (of which 2 Ag are now 3.78 to 3.86 Å away and 1 Cd is now 3.63 Å away), and lies 0.8 Å off the site, and 2 Ag atoms have moved 0.7 Å away from the defect's site. At a charge of −1, it has 1 Cd at 2.14 Å and 2 Ag at 2.36 to 2.43 Å, where Se had 1 Si at 2.29 Å, 2 Ag at 2.65 Å and 1 Cd at 2.66 Å (of which 1 Si is now 3.68 Å away), and lies 1.6 Å off the site, and one Ag atom has moved 1.6 Å towards the defect's site.", "These energies put the crystal 43 meV per atom above its competing phases of other formulas, so it is taken as level with them, which narrows the chemical potentials' range or fixes them.", "The level (+1/−1) lies so near the conduction-band bottom that the charge −1 may not be stable. Only the nearest neighbours are listed, so longer bonds may be left out."]}, "run_times": {"this_property": ["Our DFT code, r²SCAN single point, 2 runs (8 atoms): 14 s (60 k-points) and 16 s (200 k-points) on 4 vCPUs.", "Our DFT code, r²SCAN single point with band energies, 3 runs (8 atoms): from 15 s (128 k-points, bands at 10 k-points) to 46 s (128 k-points, bands at 173 k-points) on 4 vCPUs, summing to 81 s.", "Our DFT code, HSE06 single point with band energies (8 atoms, 75 k-points, bands at 2 k-points): 1.7 min on 16 vCPUs (AMD EPYC).", "Our DFT code, r²SCAN DFPT Γ-point phonons, permittivity and Born charges with their ground state (8 atoms, 128 k-points, 432-point k-mesh for the density and further k-points of its own for the field's response): 2.0 min on 16 vCPUs (AMD EPYC).", "pydefect, finite-size charge corrections, 12 runs: 2 to 3 s each on 4 vCPUs (AMD EPYC), summing to 32 s.", "Its runs, timed or not, include those on the perfect crystal, and any on an element, but not those behind its hull of competing phases."]}}